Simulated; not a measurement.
{"formula": "RbLiHfS3", "space_group": "Cmcm", "property": "lattice thermal conductivity", "of": {"temperature_K": 300}, "method": {"name": "the phonons' Boltzmann equation with three-phonon, four-phonon and isotope scattering, and wave-like tunnelling between branches, on forces from r²SCAN", "program": "The DFT code, phono3py 4.13 and FourPhonon 1.3, with our own scripts for the force constants", "known_error": "In our test of r²SCAN near 300 K on 44 crystals that are bonded in three dimensions, it lay typically 13% above single crystals' measured values and 50% above polycrystals', and one in ten was off by a factor of 2."}, "notes": ["The crystal is taken as perfectly ordered, and any mixing of its elements on one kind of site, as in a solid solution, would usually lower the conductivity, and greatly if their masses differ widely.", "The conductivity is a mean over directions, for the perfect lattice as it is at 0 K, whether or not that survives to this temperature.", "The force constants were fitted to the forces in 118 randomly displaced supercells, with Born charges found by perturbation theory with r²SCAN.", "The strongest bonds set the cubic forces' share, which says little of a loosely held atom.", "The carriers' medians are weighted by the heat that each mode carries, and that of the free path needn't be the product of the other two. These medians follow whichever modes still carry the heat, so more scattering can raise them.", "The carriers' speed along a direction is only its part that way, and the figures that name no direction are of the mean.", "Branches are counted from the lowest at each wavevector.", "The phonons' mesh has 750 wavevectors, and a listed mode's share of the heat is that of all its equivalent wavevectors together. The modes nearest Γ also stand for the longer waves that the mesh misses, so their shares, and those of the lowest frequencies, depend on the mesh.", "Tunnelling between branches is in the conductivity, and is left out of the shares of the heat and of the medians.", "An element's sites are numbered in the order in which the structure lists them.", "Wavevectors q are in the reciprocal axes of the conventional cell. After ≡ comes the shortest equivalent one.", "The values leave out spin–orbit coupling.", "The remaining notes are on the crystal's structure and ground state.", "The gap in r²SCAN is typically 20 to 30% too narrow, by our tests."], "structure": {"cell": {"a": 3.789, "b": 14.504, "c": 9.967}, "sites": [["Rb", "4c", 0, 0.2624, 0.25], ["Li", "4c", 0, 0.5432, 0.25], ["Hf", "4a", 0, 0, 0], ["S", "4c", 0, 0.9517, 0.25], ["S", "8f", 0, 0.3837, 0.5433]], "relaxed_in": "r²SCAN", "starting_structure": "a calculated one, made by putting other elements into a structure from the Materials Project or the Crystallography Open Database and relaxing it with the learned potential PET-OMat"}, "values": {"conductivity_W_per_m_K": 2.7, "conductivity_by_axis_W_per_m_K": {"a": 3.9, "b": 0.93, "c": 3.2}, "isotopically_pure_conductivity_W_per_m_K": 2.7, "conductivity_in_100_nm_grains_W_per_m_K": 2.0, "conductivity_by_axis_within_one_100_nm_grain_W_per_m_K": {"a": 2.9, "b": 0.61, "c": 2.5}, "frequency_below_which_heat_is_carried_in_100_nm_grains_cm-1": {"50%": 60, "90%": 188}, "percent_of_heat_by_the_lowest_three_branches_in_100_nm_grains": 47, "lattice_thermal_diffusivity_mm2_per_s": 1.7, "isochoric_heat_capacity_MJ_per_m3_K": 1.62, "heat_carriers": {"median_free_path_nm": 21, "median_speed_km_per_s": 2.2, "median_lifetime_ps": 11, "percent_of_heat_capacity_that_carries_half_the_heat": 1.5}, "heat_carriers_along_the_best_direction": {"median_speed_km_per_s": 2.0, "median_lifetime_ps": 8.7, "percent_of_heat_capacity_that_carries_half_the_heat": 1.2}, "heat_carriers_along_the_worst_direction": {"median_speed_km_per_s": 1.6, "median_lifetime_ps": 24, "percent_of_heat_capacity_that_carries_half_the_heat": 0.16}, "frequency_below_which_heat_is_carried_cm-1": {"50%": 45, "90%": 166}, "percent_of_heat_by_frequency_cm-1": {"0 to 25": 12, "25 to 50": 43, "50 to 75": 14, "75 to 100": 9, "100 to 125": 6, "125 to 150": 3, "150 to 175": 3, "175 to 200": 3, "200 to 225": 2, "over 225": 4}, "percent_of_heat_by_branch": {"1": 13, "2": 20, "3": 27, "4": 4, "5": 2, "6": 1, "7 to 36": 32}, "modes_that_carry_the_most_heat": [{"branch": 3, "at": "q = (1/15, 0, 0)", "equivalent_wavevectors": 2, "frequency_cm-1": 28, "speed_km_per_s": 4.7, "lifetime_ps": 64, "percent_of_heat": 4.4}, {"branch": 3, "at": "q = (1/15, 1/5, 1/5)", "equivalent_wavevectors": 8, "frequency_cm-1": 44, "speed_km_per_s": 4.1, "lifetime_ps": 18, "percent_of_heat": 3.0}, {"branch": 2, "at": "q = (0, 0, 1/5)", "equivalent_wavevectors": 2, "frequency_cm-1": 19, "speed_km_per_s": 2.8, "lifetime_ps": 93, "percent_of_heat": 2.6}, {"branch": 3, "at": "q = (1/15, 1/5, 0)", "equivalent_wavevectors": 4, "frequency_cm-1": 31, "speed_km_per_s": 4.4, "lifetime_ps": 26, "percent_of_heat": 2.6}, {"branch": 3, "at": "q = (1/15, 0, 1/5)", "equivalent_wavevectors": 4, "frequency_cm-1": 43, "speed_km_per_s": 4.2, "lifetime_ps": 25, "percent_of_heat": 2.5}, {"branch": 2, "at": "q = (1/15, 0, 0)", "equivalent_wavevectors": 2, "frequency_cm-1": 17, "speed_km_per_s": 2.8, "lifetime_ps": 89, "percent_of_heat": 2.1}, {"branch": 3, "at": "q = (0, 1/5, 0)", "equivalent_wavevectors": 2, "frequency_cm-1": 15, "speed_km_per_s": 3.1, "lifetime_ps": 92, "percent_of_heat": 2.0}, {"branch": 3, "at": "q = (0, 1/5, 1/5)", "equivalent_wavevectors": 4, "frequency_cm-1": 37, "speed_km_per_s": 4.5, "lifetime_ps": 17, "percent_of_heat": 2.0}], "heat_capacity_weighted_anharmonic_linewidth_percent_of_frequency": 2.8, "cubic_forces_at_classical_thermal_displacements_percent_of_harmonic": 21, "four_phonon_percent_of_heat_carrying_phonons_scattering": 11, "tunnelling_percent_of_conductivity": 6}, "ground_state": {"method": "r²SCAN", "program": "dft", "energy_above_hull_meV_per_atom": 6, "magnetic_order": "none"}, "notes_on_the_results": {"notes": ["The conductivity would be 13% higher without four-phonon scattering, and 4% lower in the relaxation-time approximation.", "Our own correction for the longest sound waves, which phono3py's mesh samples poorly, gives 11% of the conductivity.", "The grains' walls are taken to scatter every phonon. The conductivity in grains includes 0.15 W/(m K) of tunnelling, which was calculated again with the walls' scattering added to the modes' widths. The values by axis within one grain include tunnelling.", "Tunnelling isn't calculated again for the mean values without four-phonon scattering and with one isotope of each element, but is held at 0.15 W/(m K).", "By the fitted force constants, the lowest optical mode at Γ is 52 cm⁻¹, with 63% of its kinetic energy on Hf, 25% on Rb and 12% on S (12% on S2); and the lowest mode of the waves that double the cell, at the zone-boundary point q = (1, 0, 0) ≡ (0, 1, 0), is 29 cm⁻¹, moving the atoms mostly along c, with 76% of its kinetic energy on Hf and 19% on S (11% on S2). Under 40 cm⁻¹ the fit can be off by tens of cm⁻¹, and can hide a weak instability. A mode can be low because its atoms are heavy, so these shares needn't show which atom is held most loosely.", "A separate calculation of its harmonic spectrum, by frozen waves, found no imaginary mode at its own wavevectors."]}, "run_times": {"this_property": ["Drawing of randomly displaced supercells: 1 s on 4 vCPUs (AMD EPYC).", "r²SCAN single point, 106 runs: from 9 s (36 atoms, 10 k-points) to 47 s (60 atoms, 18 k-points) on 16 vCPUs (Intel Xeon), summing to 34 min.", "r²SCAN single point, 16 runs (36 atoms, 2×2×2 k-mesh): 17 to 34 s each on 4 vCPUs (Intel Xeon), summing to 6.5 min.", "r²SCAN DFPT permittivity and Born charges with their ground state (12 atoms, 81 k-points, 375-point k-mesh for the density and further k-points of its own for the field's response): 89 s on 16 vCPUs (Intel Xeon).", "phono3py and FourPhonon, phonon Boltzmann transport with three-phonon scattering and randomly sampled four-phonon processes, after a fit of force constants to given forces (12 atoms, 750 three-phonon q-points): 4.3 min on 16 vCPUs (AMD EPYC).", "Together these used 11 vCPU-hours."]}}